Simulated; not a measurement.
{"formula": "Hg3Tl", "space_group": "Pm-3m", "property": "optical response and colour of a metal", "method": {"name": "r²SCAN", "program": "dft", "known_error": "In our tests on 21 metals, its reflectance near 633 nm missed the measured one by 4 percentage points in the median, but by 19 to 28 in copper, TiN and AuAl₂, and in an earlier test by 38 in VN."}, "notes": ["The spectrum is that of independent particles, without local fields or spin–orbit coupling. The free electrons' damping isn't calculated, but taken as 0.1 eV. The transitions between bands are smeared by 0.1 eV, and their lifetimes, which would smooth peaks and dips, are left out.", "A reflectance is a flat surface's at normal incidence, and the colour is that of its mirror reflection in daylight. They and ε are means over polarisations. The film is free-standing and has that mean ε, and the sunlight is AM1.5G. The sphere is far smaller than the wavelength, and a value for a range is a mean over photon energy. The dip is the lowest clear local minimum from 390 to 750 nm, and its place is only rough.", "The lowest plasmon is taken as the first energy at which ε₁ rises through zero with an ε₂ under 2, or under 5 if that zero is sharp. The strongest peak of energy loss can lie far higher. Over 8 eV ε₁ often grazes zero, so the plasmon can be many eV wide, and another zero could have counted. Its energy hasn't been tested against measurement."], "values": {"unscreened_plasma_energy_of_free_electrons_eV": 6.7, "lowest_plasmon_eV": 9.39, "interband_onset_eV": null, "reflectance_percent": {"450 nm": 65, "550 nm": 45, "633 nm": 39, "650 nm": 41}, "permittivity_at_633_nm": {"ε1": 1.3, "ε2": 9.4}, "dip_in_reflectance": {"wavelength_nm": 610, "reflectance_percent": 38}, "interband_ε2": {"0.5 eV": 34, "0.75 eV": 14, "1 eV": 6.4, "1.25 eV": 7.1, "1.5 eV": 8.8, "2 eV": 9.3, "3 eV": 11, "5 eV": 3.1}, "colour_CIELAB": {"L*": 73, "a*": -2, "b*": -17, "C*": 17}, "sunlight_absorbed_by_an_opaque_piece_percent": 35, "daylight_through_a_10_nm_film_percent": 29, "absorption_of_a_small_sphere_in_water_um2_per_um3": {"400 to 700 nm": 16, "700 to 1350 nm": 8.4}, "mean_interband_ε2_from_800_to_2500_nm": 13}, "structure": {"cell": {"a": 4.78}, "sites": [["Hg", "3c", 0, 0.5, 0.5], ["Tl", "1a", 0, 0, 0]], "relaxed_in": "r²SCAN", "starting_structure": "a calculated one from the Materials Project"}, "ground_state": {"method": "r²SCAN", "program": "dft", "energy_above_hull_meV_per_atom": 0, "magnetic_order": "none"}, "notes_on_the_results": {"notes": ["The mean ε₁ first rises through zero at 1.91 eV, but with an ε₂ of 9.1 that is too damped to count as a plasmon. The lowest zero that is sharp, or has little loss, is the plasmon at 9.39 eV.", "Up to 8 eV, the mean ε₂ of the transitions between bands has a local peak of 26 at 2.5 eV. It is already over 1 at 0.3 eV, the lowest energy that is looked at, so no onset is given. A clear window, in which it stays under 1 just above the plasmon, is looked for only where the plasmon lies under 5 eV.", "Between 0.5 and 5 eV, a small sphere of it in water absorbs with its most prominent peak at 1.81 eV, where its cross-section for each volume is 21 μm² per μm³ and ε is −2.4 + 8.9i. By 5 eV that cross-section has risen further, to 168. The sphere's plasmon needs ε₁ near −3.5 and a small ε₂."]}, "run_times": {"this_property": ["r²SCAN single point with independent-particle optics (4 atoms, 9×9×9 k-mesh, 31 empty bands): 2.8 min on 4 vCPUs (AMD EPYC)."]}}